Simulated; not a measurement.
{"property": "binding of a point defect to a dislocation", "host": "SiC", "host_structure": "zinc-blende", "dislocation": "30° Shockley partial", "burgers_vector": "1/6⟨112⟩, 1.78 Å long", "line": "⟨110⟩", "glide_plane": "{111}", "core": "C core", "form": "glide set, with its core atoms paired along the line", "defect": "Ga in place of Si", "series": ["Substitutes for Si, and its vacancy, at the 30° Shockley partial (C core) in 3C-SiC, by defect", "Ga in place of Si at the dislocations of 3C-SiC, by dislocation"], "definition": "The defect's energy in the perfect crystal less that at its best place found at the core, each over the same cell without it, so that a positive value means attraction. The defect is defined by the atoms added and removed, and may take any shape. The main value has the Fermi level at the middle of each method's own gap, and on each side the charge that HSE06 makes stable there, among those found. The cores' own bands keep their filling.", "cell": "A periodic cell of 576 atoms, 12.3 Å long along the line, has two straight dislocations of opposite sign, joined by a ribbon of intrinsic stacking fault. Each lies 15 Å from the nearest other, and the cell was strained to cancel its mean stress, except along the line. The two cores are chemically unlike. One dislocation takes the defect.", "method": "Plane-wave PAW DFT in our DFT code, at 0 K, with no vibrations or spin–orbit coupling. Every run has a cutoff of 330 eV (the middle of its fade, and below the program's default for many elements) and Gaussian smearing of 0.01 eV. r²SCAN relaxed the structures, at its own lattice. The values in HSE06 and a dielectric-dependent r²SCAN hybrid (15.3% exact exchange, which is 1/ε∞ in r²SCAN) are single points on those. Each supercell's energy follows our DFT code's search for lower electronic states, magnetic ones included. The reference is a perfect supercell of 576 atoms with the same length along the line. Forces are under 0.02 eV/Å, at the k-point (¼, ¼, ¼). Charged cells have Kumagai and Oba's correction, with r²SCAN's static permittivity (a mean of 9.8), and the two cells are aligned by the potential at the atoms farthest from the cores. A charge counts only where our own test finds its carriers bound to the defect, and not spread through the cell or along a core. A carrier that only a hybrid's own relaxation would trap is missed.", "search": "At the core the learned potential PET-MAD made 67 relaxations, from unlike sites and from random leaps. At each charge of the main search another learned potential relaxed 47 starts. DFT relaxed 14 structures: the lowest of those and some sites picked for their strain or bonding, and at other charges its own lowest and some with a bond opened. The perfect crystal was searched likewise, with 3 in DFT.", "known_errors": "This kind of calculation missed its small check against measurements. In Si, r²SCAN binds neutral O 44% and neutral B 90% more strongly than measured, and neutral Au 53% more weakly, though measurements average over sites. A weaker check of sites, mostly against images of nitride alloys, passed with 9 of 10: in eight cases in GaN, AlN and diamond (four from one experiment) r²SCAN puts the solute on the observed side of the core, as its size alone would, and in GaN it picks the dislocation that gathers more Al, but not the one that gathers more Mg. Binding energies in other hosts, and the charge levels, are unchecked. In 15 repeats, a cell with 1.8 times the atoms changed r²SCAN's binding by 0.025 eV (3%) on average, and by up to 0.08 eV (20%) for a charged dopant in GaAs. In 5, a longer line changed it by 0.016 eV (1%) on average. In 29 random cases, two searches from different seeds, one twice as wide and neither with exchanges of atoms, gave main values within 0.05 eV in 25. For a vacancy and an interstitial in SiC they differed by 0.6 and 0.7 eV (19 and 66%). In 6 cases the energy at some charge differed by over 0.1 eV, so the other charges and the levels are less sure. On 67 bindings in 14 semiconductors, r²SCAN in VASP differed by 0.024 eV (2%) on average, and at most by 0.18 eV (43%), for Cu in InP. That leaves out five in which VASP ended in another spin state, and those in which it gave no value. In 58 tests of r²SCAN, PBEsol and RPBE on small cells, these settings gave forces within 0.5% of those at 600 eV with the default cores.", "charge": {"at_the_core": -1, "in_the_perfect_crystal": -1}, "binding_energy_eV": {"r²SCAN": 0.45, "HSE06": 0.46, "dielectric-dependent r²SCAN hybrid": 0.45}, "agreement": "All find attraction. They span 0.01 eV, or 2% of their mean size.", "by_charge": {"+1": {"r²SCAN at the core": "changes the other dislocation's bonds, probably by passing carriers to it", "r²SCAN in the perfect crystal": "leaves holes in a band"}, "0": {"r²SCAN at the core": "4 C at 1.98–2.24 Å, 1.0 μB", "r²SCAN in the perfect crystal": "4 C at 1.99–2.03 Å, 1.0 μB", "binding_eV": {"r²SCAN": 0.87, "HSE06": 1.11}}, "−1": {"r²SCAN at the core": "4 C at 2.03–2.05 Å, 0.0 μB", "r²SCAN in the perfect crystal": "4 C at 2.00 Å, 0.0 μB", "binding_eV": {"r²SCAN": 0.45, "HSE06": 0.46}}}, "charge_levels": {"about": "Transitions between the charges that count, in eV above the perfect crystal's valence edge, so with no shallow, hydrogen-like ones. HSE06 has only the charges that r²SCAN makes stable in or near its gap, at the core or in the crystal. The core's are given only within the window in which the clean core stays neutral, as judged by the clean array's bands and by opening a bond to trap two carriers.", "r²SCAN": {"crystal's_gap": 1.72, "in_the_perfect_crystal": {"0/−1": 0.17}, "window": [0.49, 1.72], "at_the_core": {"0/−1": 0.59}, "binding_eV_with_the_Fermi_level_at_the_window's_ends": [0.55, 0.45]}, "HSE06": {"crystal's_gap": 2.23, "in_the_perfect_crystal": {"0/−1": 0.25}, "window": [0.53, 2.23], "at_the_core": {"0/−1": 0.9}, "binding_eV_with_the_Fermi_level_at_the_window's_ends": [0.84, 0.46]}}, "by_place": {"about": "r²SCAN's binding at each unlike place that it relaxed, with the charge −1 there and in the perfect crystal.", "columns": ["x from the core's middle (Å)", "y", "the clean site's volume (% over the crystal's)", "nearest atoms", "binding (eV)"], "rows": [[-1.7, 0.3, 10.6, "4 C at 2.03–2.05 Å", 0.45], [0.3, 2.7, 6.4, "4 C at 1.98–2.09 Å", 0.42], [1.4, 0.2, 10.7, "4 C at 2.03–2.07 Å", 0.42], [-6.4, -7.3, 0.1, "4 C at 1.99–2.00 Å", 0.03, "between the dislocations"], [1.5, 0.3, -0.3, "4 C at 1.94–2.03 Å", -0.19], [0.7, -4.9, -3.4, "4 C at 1.93–1.99 Å", -0.36]]}, "structures_in_r²SCAN": {"about": "Of the main states. Atoms are given in Å from the guest, with z along the line, and at the core y normal to {111}. The crystal's nearest neighbours are 1.89 Å apart. A Löwdin charge depends on its basis, and suits only a comparison of the two places.", "clean_core": {"period_ang": 6.16, "in_6.16_ang_of_line": {"rings_of_3_4_5_or_7_atoms": {"5": 3}, "atoms_without_their_four_usual_neighbours": {"C bonded to 1 C and 3 Si": 2}}, "shortest_and_longest_bonds_ang": {"Si–C": [1.81, 1.98], "C–C": [1.74, 1.74]}, "least_and_greatest_bond_angle_deg": [89, 128]}, "at_the_core": {"ang_from_the_core's_middle": 1.7, "side": "level with its middle", "clean_site's_Voronoi_volume_percent_over_the_crystal's": 10.6, "clean_site's_neighbours": {"C": 4}, "electron's_potential_energy_at_the_clean_site_over_the_far_atoms'_eV": -0.27, "nearest_atoms": "4 C at 2.03–2.05 Å", "ang_off_its_site": 0.05, "host_atoms_that_moved_over_0.3_bonds": 0, "Lowdin_charge_e": 0.52, "moment_added_to_the_cell_muB": 0.0, "charge_correction_eV": 0.1, "atoms": ["Ga 0.00 0.00 0.00", "C -0.95 -0.65 1.67", "C -1.12 -0.66 -1.56", "C 0.18 1.99 0.39", "C 1.61 -0.83 -0.97", "Si -0.75 2.54 -1.14", "Si -0.10 -0.01 -2.93", "Si 1.53 -2.58 -0.33", "Si -2.76 0.03 -1.41", "Si -1.07 -2.50 1.49", "C 1.53 -0.79 -2.65", "Si -2.68 0.02 1.68", "C -0.24 -3.16 -0.11", "Si -1.13 -2.51 -1.61", "Si 3.18 -0.01 -0.60", "Si -0.13 0.00 3.23", "Si 1.98 2.49 0.64", "Si -0.75 2.55 1.91", "C 0.13 1.89 -2.69"]}, "in_the_perfect_crystal": {"nearest_atoms": "4 C at 2.00 Å", "ang_off_its_site": 0.0, "host_atoms_that_moved_over_0.3_bonds": 0, "Lowdin_charge_e": 0.53, "moment_added_to_the_cell_muB": 0.0, "charge_correction_eV": 0.1, "atoms": ["Ga 0.00 0.00 0.00", "C 0.94 -0.67 1.63", "C 0.94 -0.67 -1.63", "C 0.00 2.00 0.00", "C -1.88 -0.67 0.00", "Si 0.01 -0.01 3.08", "Si 0.01 -0.01 -3.08", "Si 1.77 2.53 0.00", "Si -1.79 -2.51 0.00", "Si -2.68 -0.01 1.53", "Si 2.66 -0.01 1.55", "Si -0.88 2.53 1.53", "Si 0.90 -2.51 1.55", "Si 2.66 -0.01 -1.55", "Si 0.90 -2.51 -1.55", "Si -2.68 -0.01 -1.53", "Si -0.88 2.53 -1.53"]}}, "run_times": ["r²SCAN relaxation of the host alone in the dipole's cell, with a search for lower electronic states, in our DFT code (576 atoms): 290 s on 16 vCPUs (AMD EPYC).", "a search of a defect's sites and shapes, with the learned potential PET-MAD, 2 runs (576 atoms): 236 to 385 s each on 16 vCPUs (AMD EPYC).", "r²SCAN relaxation of the defect in the dipole's cell, with a search for lower electronic states, in our DFT code, 14 runs (576 atoms): 18 to 109 s each on one H100.", "relaxations with a learned potential, and not DFT, 6 runs (576 atoms): 3 to 9 s each on one shared H100.", "HSE06 single point of the defect in the dipole's cell, with a search for lower electronic states, in our DFT code, 2 runs (576 atoms): 31 to 35 s each on one H100.", "HSE06 single point of the host alone in the dipole's cell, with a search for lower electronic states, in our DFT code (576 atoms): 27 s on one H200.", "r²SCAN relaxation of carriers that the clean core traps, in the dipole's cell, with a search for lower electronic states, in our DFT code, 2 runs (576 atoms): 24 to 25 s each on one H100.", "HSE06 single point of carriers that the clean core traps, in the dipole's cell, with a search for lower electronic states, in our DFT code (576 atoms): 36 s on one H100.", "dielectric-dependent r²SCAN hybrid single point of the defect in the dipole's cell, with a search for lower electronic states, in our DFT code (576 atoms): 44 s on one H100.", "dielectric-dependent r²SCAN hybrid single point of the host alone in the dipole's cell, with a search for lower electronic states, in our DFT code (576 atoms): 38 s on one H200.", "r²SCAN relaxation of the host alone in the perfect supercell, with a search for lower electronic states, in our DFT code (576 atoms): 245 s on 16 vCPUs (AMD EPYC).", "r²SCAN relaxation of the defect in the perfect supercell, with a search for lower electronic states, in our DFT code, 3 runs (576 atoms): 18 to 49 s each on one H100.", "HSE06 single point of the defect in the perfect supercell, with a search for lower electronic states, in our DFT code, 2 runs (576 atoms): 30 to 34 s each on one H100.", "HSE06 single point of the host alone in the perfect supercell, with a search for lower electronic states, in our DFT code (576 atoms): 29 s on one H200.", "dielectric-dependent r²SCAN hybrid single point of the defect in the perfect supercell, with a search for lower electronic states, in our DFT code (576 atoms): 46 s on one H100.", "dielectric-dependent r²SCAN hybrid single point of the host alone in the perfect supercell, with a search for lower electronic states, in our DFT code (576 atoms): 36 s on one H200."]}